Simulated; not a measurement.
{"formula": "BeH2", "space_group": "Ibam", "property": "relaxed structure and ground state", "method": {"name": "BEEF-vdW", "program": "VASP 6.6.1", "in_general": "The crystal is relaxed with density functional theory in VASP, a plane-wave PAW code, using BEEF-vdW, a nonlocal van der Waals functional that was trained on molecules, solids and surfaces, with spin. DFT starts from a learned potential's guess (PET-MAD or PET-OMat) where that lies near the starting structure, and from the starting structure too where the guess goes far. A few collinear magnetic orders are tried wherever a moment survives, and the relaxation keeps the starting symmetry unless such an order lowers it. All this is at 0 K, for perfectly ordered crystals, without zero-point energy, spin–orbit coupling or a Hubbard U. VASP gives the energies, forces and stresses, and our own optimiser moves the atoms and the cell, with the stress corrected for the finite cutoff."}, "structure": {"cell": {"a": 4.285, "b": 9.219, "c": 7.755}, "sites": [["Be", "4a", 0, 0, 0.25], ["Be", "8j", 0.1262, 0.1674, 0], ["H", "8j", 0.2007, 0.8001, 0], ["H", "16k", 0.2115, 0.0868, 0.1506]], "relaxed_in": "BEEF-vdW", "starting_structure": "a measured one from the Crystallography Open Database", "before_relaxation": {"space_group": "Ibam", "cell": {"a": 4.16, "b": 9.082, "c": 7.707}, "sites": [["Be", "4a", 0, 0, 0.25], ["Be", "8j", 0.1253, 0.1699, 0], ["H", "8j", 0.2177, 0.8055, 0], ["H", "16k", 0.1949, 0.0895, 0.1515]]}}, "values": {"volume_Å3_per_atom": 8.51, "density_g_per_cm3": 0.72, "formation_energy_eV_per_atom": -0.047, "band_gap_eV": 6.2, "least_direct_gap_eV": 6.2, "magnetic_order": "none"}, "measured": ["Measured at an unlisted temperature: a = 4.160 Å, b = 9.082 Å and c = 7.707 Å (Smith et al., Solid State Communications 67, 491, 1988; COD 1540992). The relaxed volume is 5.2% larger. In the measured cell, the relaxed fractional coordinates put every atom within 0.09 Å of its measured place."], "notes_on_the_results": {"notes": ["Relaxed BeH₂: space group Ibam, 18 atoms in the primitive cell, 8.51 Å³ per atom, 0.72 g/cm³", "Neighbours: Be1 has 4 H at 1.43 Å [BeH₄ tetrahedron, angles 102 to 115°]. Be2 has 4 H at 1.43 Å [BeH₄ tetrahedron]. H1 has 2 Be at 1.43 Å (133° apart). H2 has 2 Be at 1.43 Å (125° apart). The shortest Be–Be distance is 2.54 Å.", "Formation energy: −0.047 eV per atom, from hcp Be (space group P6_3/mmc) and H₂ molecules.", "Magnetism: no moments survive from a start with parallel spins.", "Band gap (BEEF-vdW): 6.20 eV, direct, at the zone-boundary point k = (0, 1, 0). Here k is in the reciprocal axes of the conventional cell."]}, "run_times": {"this_calculation": ["VASP, BEEF-vdW single point, 2 runs (18 atoms): 32 s (144 k-points) and 33 s (45 k-points, spin-polarised, light settings) on 32 vCPUs (AMD EPYC).", "The learned potential PET-OMat, finite-difference Hessian to precondition DFT's relaxation (18 atoms): 9 s on 4 vCPUs (AMD EPYC).", "VASP, BEEF-vdW relaxation (18 atoms, 45 k-points, 6 steps): 85 s on 32 vCPUs (Intel Xeon).", "VASP, BEEF-vdW single point with band energies (18 atoms, 72 k-points, bands at 80 k-points): 43 s on 32 vCPUs (AMD EPYC).", "Together these used 1.7 vCPU-hours."]}}